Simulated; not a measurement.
{"formula": "Ag2CdGeTe2Se2", "space_group": "Fmm2", "property": "Seebeck coefficient against doping and temperature", "of": {"carriers": "holes"}, "method": {"name": "Boltzmann equation at a constant relaxation time, on r²SCAN's bands with spin–orbit coupling and without rVV10", "program": "The DFT code and BoltzTraP2 26.3.1", "known_error": "In our tests on six undoped semimetals at 300 K, it had the wrong sign in four, and missed the measured coefficients by 9 to 177 μV/K. In later tests with the DFT code on ScAs and WSi₂, whose bands overlap by over 1 eV, it had the right signs, and missed their small coefficients by up to 7 μV/K. In our tests on 18 doped crystals with gaps under 1 eV in r²SCAN, it missed 76 measured coefficients by 24 μV/K in the median, and nine in ten by under 100."}, "notes": ["BoltzTraP2 interpolated the bands from 408 k-points that symmetry leaves distinct, and misses further points near the edges by about 2 meV.", "The undoped values hang on the gap, and the coefficient above all on the assumption that electrons and holes have the same relaxation time.", "Each mass is that of one parabolic band with as many holes and the same conductivity or Seebeck coefficient. Those are of the holes alone, and count the undoped crystal's own among them.", "The values without an axis are for grains of all orientations side by side.", "While one sign of carrier conducts, the coefficient depends on how the relaxation time changes with energy, and not on its length. The second set of values has scattering in proportion to the density of states, which in doped crystals missed measurements by more, nearly always falling short, and sometimes had the wrong sign.", "Doping only moves the Fermi level in the static crystal's bands, which is crude at 10²¹ per cm³. Phonon drag and polarons are left out, and whether the crystal can be so doped or so heated isn't calculated.", "The remaining notes are on the crystal's structure and ground state.", "r²SCAN+rVV10 puts Cu's and Ag's filled d levels too high, so such a compound's gap is typically 0.6 to 1.1 eV too narrow, and can close."], "caution": "Some of these results are doubtful; see the notes after them.", "values": {"net_doping_per_cm3": [1e+18, 1e+19, 1e+20, 1e+21], "seebeck_coefficient_microvolt_per_K": {"300 K": [30, 218, 147, 53], "600 K": [-24, 91, 227, 90], "900 K": [-36, 4, 209, 117]}, "seebeck_coefficient_with_scattering_by_density_of_states_microvolt_per_K": {"300 K": [-101, -108, -12, 48], "600 K": [-49, -75, -112, 48], "900 K": [-29, -38, -92, 10]}, "seebeck_coefficient_by_axis_microvolt_per_K": {"a": {"300 K": [111, 236, 150, 55], "600 K": [69, 191, 239, 92], "900 K": [66, 114, 251, 117]}, "b": {"300 K": [-102, 88, 138, 40], "600 K": [-133, -107, 148, 95], "900 K": [-160, -154, 7, 142]}, "c": {"300 K": [-43, 200, 134, 40], "600 K": [-99, -24, 190, 77], "900 K": [-114, -96, 112, 107]}}, "conductivity_over_relaxation_time_1e18_per_ohm_m_s": {"300 K": [0.39, 0.85, 5.6, 37], "600 K": [1.5, 1.4, 4.8, 35], "900 K": [3.2, 3.1, 4.8, 32]}, "conductivity_over_relaxation_time_by_axis_1e18_per_ohm_m_s": {"a": {"300 K": [0.66, 1.9, 13, 95], "600 K": [2.2, 2.5, 12, 89], "900 K": [4.8, 5.0, 11, 82]}, "b": {"300 K": [0.26, 0.23, 0.97, 4.8], "600 K": [1.1, 0.79, 0.87, 4.8], "900 K": [2.4, 2.1, 1.3, 5.0]}, "c": {"300 K": [0.25, 0.37, 2.5, 12], "600 K": [1.1, 0.87, 1.9, 11], "900 K": [2.4, 2.2, 2.1, 10]}}, "undoped_seebeck_coefficient_microvolt_per_K": {"300 K": -38, "600 K": -36, "900 K": -40}, "undoped_seebeck_coefficient_with_scattering_by_density_of_states_microvolt_per_K": {"300 K": -82, "600 K": -46, "900 K": -28}, "undoped_seebeck_coefficient_by_axis_microvolt_per_K": {"a": {"300 K": 23, "600 K": 52, "900 K": 60}, "b": {"300 K": -114, "600 K": -134, "900 K": -161}, "c": {"300 K": -87, "600 K": -104, "900 K": -116}}, "undoped_conductivity_over_relaxation_time_1e18_per_ohm_m_s": {"300 K": 0.43, "600 K": 1.5, "900 K": 3.2}, "undoped_conductivity_over_relaxation_time_by_axis_1e18_per_ohm_m_s": {"a": {"300 K": 0.65, "600 K": 2.2, "900 K": 4.8}, "b": {"300 K": 0.33, "600 K": 1.2, "900 K": 2.4}, "c": {"300 K": 0.3, "600 K": 1.1, "900 K": 2.4}}, "undoped_carriers_of_each_sign_per_cm3": {"300 K": 9.4e+17, "600 K": 5.6e+18, "900 K": 1.9e+19}, "fermi_level_below_the_valence_band_top_eV": {"300 K": [-0.03, 0.02, 0.1, 0.25], "600 K": [-0.1, -0.06, 0.05, 0.24], "900 K": [-0.15, -0.13, -0.01, 0.22]}, "conductivity_mass_in_electron_masses": {"300 K": [0.32, 0.36, 0.5, 0.76], "600 K": [0.55, 0.55, 0.61, 0.81], "900 K": [0.69, 0.69, 0.71, 0.87]}, "seebeck_mass_in_electron_masses": {"300 K": [0.57, 0.7, 1.3, 1.8], "600 K": [1.3, 1.3, 1.5, 1.6], "900 K": [1.5, 1.5, 1.5, 1.5]}, "highest_power_factor_over_relaxation_time_1e10_W_per_m_K2_s": {"300 K": 16, "600 K": 36, "900 K": 49}, "doping_at_that_power_factor_per_cm3": {"300 K": 4e+20, "600 K": 4e+20, "900 K": 6e+20}, "seebeck_coefficient_at_that_power_factor_microvolt_per_K": {"300 K": 93, "600 K": 146, "900 K": 155}, "with_a_coefficient_of_at_least_100_microvolt_per_K": {"highest_power_factor_over_relaxation_time_1e10_W_per_m_K2_s": {"300 K": 16}, "doping_at_that_power_factor_per_cm3": {"300 K": 4e+20}, "seebeck_coefficient_at_that_power_factor_microvolt_per_K": {"300 K": 100}}, "gap_of_these_bands_eV": 0.01}, "structure": {"cell": {"a": 8.509, "b": 8.783, "c": 12.304}, "sites": [["Ag", "8b", 0.25, 0.25, 0], ["Cd", "4a", 0, 0, 0.228], ["Ge", "4a", 0, 0, 0.7314], ["Te", "8c", 0, 0.2349, 0.8582], ["Se", "8d", 0.2265, 0, 0.6141]], "relaxed_in": "r²SCAN+rVV10", "starting_structure": "a calculated one from the Open Quantum Materials Database"}, "ground_state": {"method": "r²SCAN+rVV10", "program": "dft", "energy_above_hull_meV_per_atom": 44, "magnetic_order": "none"}, "notes_on_the_results": {"notes": ["The undoped crystal's own electrons and holes change the coefficient by 10 μV/K or more up to 10¹⁹ per cm³ at 300 K, up to 10²⁰ at 600 K and up to 10²⁰ at 900 K, and the second set's often at heavier doping and lower temperature too. Those values, of which some even have their sign reversed, hang on the gap, and on giving electrons and holes the same relaxation time. r²SCAN usually makes a gap too narrow. HSE06 gives these bands a gap of 0.41 eV.", "The bands have a gap of 0.01 eV, against a gap or overlap of under 0.05 eV without spin–orbit coupling. A narrow gap or an overlap can change much with the method, and these results with it.", "Within 0.3 eV of their top, the valence bands have maxima at a point near k = (0, 0.06, 0) (2 valleys, in one spin–orbit branch) and at the zone-boundary point k = (1, 0, 0) (one valley, 0.09 eV lower). Here k is in the reciprocal axes of the conventional cell. Valleys with a barrier of under 15 meV between them count as one. Where the coupling parts the spins, a valley that is named for a point may lie beside it.", "If the real crystal has a gap, even HSE06 may leave it too narrow or closed, since the structure was relaxed without one, which can move the bonds that set it.", "The highest power factor is sought among the dopings of 10¹⁷ to 10²¹ per cm³ that give the coefficient the carriers' own sign, and leave the Fermi level within 0.5 eV of the gap. At 300 K its coefficient is under 100 μV/K in size, so the carriers' own conduction of heat would leave a poor thermoelectric."]}, "run_times": {"this_property": ["r²SCAN single point, 2 runs (8 atoms): 11 s (45 k-points) and 34 s (400 k-points) on 4 vCPUs (AMD EPYC).", "r²SCAN single point with band energies, 2 runs (8 atoms, 200 k-points): 22 s (bands at 193 k-points) and 29 s (bands at 550 k-points) on 16 vCPUs (AMD EPYC).", "r²SCAN single point with band energies, 2 runs (8 atoms, 200 k-points): 14 s (bands at 12 k-points) and 33 s (bands at 15 k-points) on 4 vCPUs.", "r²SCAN+SOC single point with band energies, 4 runs (8 atoms, 245 k-points): from 36 s (bands at 42 k-points) to 99 s (bands at 235 k-points) on 16 vCPUs (AMD EPYC), summing to 3.8 min.", "BoltzTraP2, band interpolation and Boltzmann transport (8 atoms, 8 bands, 408 irreducible k-points): 14 s on 4 vCPUs (Intel Xeon).", "BoltzTraP2, band interpolation and search for valleys (8 atoms, 8 bands, 408 irreducible k-points): 14 s on 4 vCPUs (Intel Xeon).", "Together these used 82 vCPU-minutes."]}}